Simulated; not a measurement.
{"formula": "BiIn3Te6", "space_group": "P2_1/m", "property": "point defect", "of": {"defect": "Ho on Bi's site"}, "method": {"name": "r²SCAN+rVV10 supercell at one k-point, searched from several starting structures in PBEsol, corrected for its size, and set against HSE06's band edges, with the 4f electrons of Ho held in the core, as many as Ho³⁺ has", "program": "VASP 6.6.1, with our DFT code for the band edges and the permittivity, and pydefect 0.10.1 for the correction", "known_error": "This sort of defect wasn't checked systematically, but donors' levels deeper than 0.1 eV were 0.4 eV from measured ones on average, and anion vacancies' 0.6 eV; any level at which the 4f shell of Ho gains or loses an electron is missing, and so is any charge that needs one; formation energies were 0.5 eV off for Schottky and Frenkel pairs, nearly all in halides, and a like calculation of neutral oxygen vacancies was 0.8 eV off; those tests had no host whose gap r²SCAN closes."}, "notes": ["An electron that might trap itself beside it wasn't sought. Only the nearest neighbours are listed, so longer bonds may be left out.", "The remaining notes are on the crystal's structure and ground state.", "Without spin–orbit coupling, the gap in r²SCAN+rVV10 of a compound of Pb, Bi or Po can be far wider than the real one, as it is in PbTe and Bi₂Te₃."], "caution": "Some of these results are doubtful; see the notes after them.", "structure": {"cell": {"a": 12.458, "b": 4.265, "c": 13.889, "beta": 116.92}, "sites": [["Bi", "2e", 0.2268, 0.25, 0.2398], ["In", "2e", 0.2086, 0.25, 0.9373], ["In", "2e", 0.4576, 0.25, 0.6641], ["In", "2e", 0.8454, 0.25, 0.3108], ["Te", "2e", 0.0066, 0.25, 0.7225], ["Te", "2e", 0.2067, 0.25, 0.5665], ["Te", "2e", 0.4352, 0.25, 0.1875], ["Te", "2e", 0.6366, 0.25, 0.5903], ["Te", "2e", 0.6503, 0.25, 0.1016], ["Te", "2e", 0.8723, 0.25, 0.961]], "relaxed_in": "r²SCAN+rVV10", "starting_structure": "a calculated one from the Alexandria database"}, "values": {"stable_charges": null, "transition_levels": null, "formation_energy_with_fermi_level_at_valence_band_top_eV": null, "formation_energy_with_fermi_level_in_mid_gap_eV": null}, "ground_state": {"method": "r²SCAN+rVV10", "program": "our DFT code", "energy_above_hull_meV_per_atom": 69, "magnetic_order": "none"}, "notes_on_the_results": {"notes": ["Charges from +2 to −2 were calculated, in a supercell of 60 atoms whose images lie 12.5 Å apart. There, at one mean-value k-point, away from Γ, VASP relaxed 17 defect structures with PBEsol, and then, with r²SCAN+rVV10, the best at each charge that the defect held. A relaxation stops, often at its first step in the second functional, once it is predicted to gain under 4 meV more in the first or 8 meV in the second, and that gain is counted. One that runs out of steps may have up to 50 meV left. The size correction (after Kumagai and Oba) uses a static permittivity of 19 to 107 by axis, from our DFT code's perturbation theory with r²SCAN. That functional gives this crystal a direct gap of only 0.51 eV, so the permittivity is a rough one, from a coarse k-mesh that avoids the points of high symmetry.", "The band edges are HSE06's, by our DFT code, 0.2 eV apart. Aligned by the mean electrostatic potential, HSE06's valence-band top lies 0.12 eV below r²SCAN+rVV10's, and its conduction-band bottom 0.07 eV above r²SCAN+rVV10's, whose gap is 0.05 eV with the supercell's settings. Spin–orbit coupling is left out, and may narrow that gap by up to about 1 eV. Unless it is said below, a deep level stays put while those edges move, so its depth changes by that edge's shift.", "The defect's levels aren't settled, since at a charge of −2 the whole cell rearranged. Started from the same rearrangement, the perfect supercell gains nothing that matters in PBEsol, so the rearrangement is the defect's own, and reaches too far for this cell.", "The study goes on without counting those runs of the defect, so none of the numbers below is settled. That leaves no calculated state at a charge of −2, though one there may be stable. It may lie far lower, so any formation energy below may be far too high, and any charge beyond those that were calculated is a guess. The states that are counted give no level in the gap.", "At a charge of 0, it has 7 Te at 3.13 to 3.27 Å, where Bi had 5 Te at 3.00 to 3.28 Å, and lies 0.5 Å off the site.", "Formation energy, not settled: 0.47 eV with the Fermi level in mid-gap (0.47 eV at the valence-band top and 0.47 eV at the conduction-band bottom), under the conditions of growth that favour the defect most, with chemical potentials, counted from the elements at 0 K, of −4.07 eV for Ho and −0.58 eV for Bi, in equilibrium with solid Bi₂Te₃ from the Materials Project and solid Ho₂Te₃ from the Materials Project. These energies put the crystal 69 meV per atom above its competing phases of other formulas, so it is taken as level with them, which narrows the chemical potentials' range or fixes them.", "At a charge of −2 at least one starting structure didn't settle, or rearranged the whole cell, and is left out. The 4f electrons of Ho are held in the core, so any band edge, level or trapping that they would bring is left out. Not every starting structure settled in the search for a distortion that traps a hole at a charge of 0, so a lower state at a charge of +1 may have been missed.", "These further numbers aren't settled. A state at a charge of −2 isn't counted, since the whole cell rearranged. If it is counted, then by r²SCAN+rVV10's own states, at +2, +1, 0 and −2, the uncounted state at a charge of −2 misses being stable by 0.05 eV.", "The remaining notes are on the crystal's structure and ground state.", "Spin–orbit coupling takes the ground state's density of states at the Fermi level from 0.00 to 0.02 per eV per atom."]}, "run_times": {"this_property": ["Our DFT code, r²SCAN single point (20 atoms, 18 k-points): 22 s on 4 vCPUs (AMD EPYC).", "Our DFT code, r²SCAN single point (20 atoms, 70 k-points): 16 s on 16 vCPUs (AMD EPYC).", "Our DFT code, r²SCAN single point with band energies, 4 runs (20 atoms, 40 k-points): from 16 s (bands at 15 k-points) to 37 s (bands at 83 k-points) on 16 vCPUs (AMD EPYC), summing to 91 s.", "Our DFT code, HSE06 single point with band energies, 5 runs (20 atoms, 18 k-points): from 5.8 min (bands at 10 k-points) to 11 min (bands at 6 k-points) on 32 vCPUs, summing to 41 min.", "Our DFT code, r²SCAN single point with band energies (20 atoms, 48 k-points, bands at 4 k-points): 16 s on 16 vCPUs (AMD EPYC).", "Our DFT code, r²SCAN DFPT permittivity and Born charges with their ground state (20 atoms, 15 k-points): 6.9 min on 16 vCPUs (AMD EPYC).", "Our DFT code, r²SCAN DFPT Γ-point phonons with their ground state (20 atoms, 15 k-points): 40 min on 16 vCPUs (AMD EPYC).", "pydefect, finite-size charge corrections, 17 runs: 2 to 4 s each on 4 vCPUs (AMD EPYC), summing to 55 s.", "Its runs, timed or not, include those on the perfect crystal, and any on an element, but not those behind its hull of competing phases."]}}